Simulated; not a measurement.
{"formula": "Y5Mn2Bi", "space_group": "I4/mcm", "property": "electric field gradients and quadrupole couplings", "method": {"name": "r²SCAN", "program": "dft", "known_error": "In our tests on 74 crystals, none a known magnet or with a U, 83 quadrupole couplings lay typically 10% from the measured ones, but small ones can be far off, and in four salts with nearly degenerate d orbitals Fe's Mössbauer splittings were mostly 1.6 to 3 times too large."}, "notes": ["The gradients are for atoms at rest. Vzz is the tensor's principal value of largest size. A coupling is the size of eQVzz/h, for the isotope's tabulated quadrupole moment Q (Stone, IAEA, INDC(NDS)-0833, 2021, and for Bi arXiv:2503.19488). A site's number counts its element's sites in the structure's order. The gradients are calculated with harder PAW data than usual, which can change the gradients at elements other than Bi by about a tenth.", "Spin–orbit coupling is left out, which can move the gradients at and beside Bi. In our tests it moved some heavy elements' by next to nothing, and Bi's in Bi₂Se₃ by over half.", "The gradients are those of the magnetic state, whose order, uneven filling of the orbitals or slight distortion can give a site a gradient or an asymmetry that the structure's symmetry forbids. Where it makes a site's atoms differ, the largest is given. An NQR line leaves out the hyperfine field of that order, which would split it.", "The remaining notes are on the crystal's structure and ground state.", "r²SCAN can give a metal moments that are too large, or that the real one lacks, and can choose the wrong order."], "caution": "Some of these results are doubtful; see the notes after them.", "structure": {"cell": {"a": 8.034, "c": 13.455}, "sites": [["Y", "4c", 0, 0, 0], ["Y", "16l", 0.1582, 0.6582, 0.1447], ["Mn", "8h", 0.3721, 0.8721, 0], ["Bi", "4a", 0, 0, 0.25]], "relaxed_in": "r²SCAN", "starting_structure": "a guess, made by putting other elements into another crystal's structure, and relaxing or resizing it with learned potentials"}, "values": {"sites": {"Y1": {"Vzz_1e21_V_per_m2": 7.62, "asymmetry": 0.0}, "Y2": {"Vzz_1e21_V_per_m2": -3.35, "asymmetry": 0.62}, "Mn": {"Vzz_1e21_V_per_m2": -3.63, "asymmetry": 0.25, "isotope": "55Mn", "quadrupole_coupling_size_MHz": 28.9, "highest_NQR_line_MHz": 8.57}, "Bi": {"Vzz_1e21_V_per_m2": 0.86, "asymmetry": 0.0, "Vzz_axis": "along c (towards a neighbouring Y)", "isotope": "209Bi", "quadrupole_coupling_size_MHz": 8.79, "highest_NQR_line_MHz": 1.46}}}, "ground_state": {"method": "r²SCAN", "program": "dft", "energy_above_hull_meV_per_atom": 67, "magnetic_order": "antiferromagnetic", "kind_of_order_is_decided_in_this_method": false}, "notes_on_the_results": {"notes": ["By Löwdin's projections, Bi's p orbital along the axis of Vzz holds 1.29 electrons, and the two across it 1.29 each on average. These counts move charge from anions to cations, so they compare only between sites with like neighbours, and to about 0.03 electron. In our tests an imbalance of under 0.2 electron followed the gradient poorly.", "At Y1, Y2 and Mn, a coarser mesh of k-points may change the gradient by up to a quarter, or by 0.04 × 10²¹ V/m² where it is small.", "The remaining notes are on the crystal's structure and ground state.", "The magnetic order is undecided, since the lowest states are too close to rank with confidence.", "Against the structure on which the magnetic orders were first compared, the lowest one's relaxation strains the crystal by up to 3.4%."]}, "run_times": {"this_property": ["r²SCAN single point with electric field gradients, 2 runs (32 atoms, spin-polarised, 800 eV cutoff): 3.6 min (75 k-points) and 9.1 min (128 k-points) on 16 vCPUs.", "r²SCAN single point (32 atoms, 100 k-points, spin-polarised): 2.3 min on 16 vCPUs (Intel Xeon).", "Together these used 4.0 vCPU-hours."]}}